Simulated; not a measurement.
{"material": "amorphous Nb₀.₉Mg₀.₁O₁.₄₃N₀.₆₁ on GaN", "family": "amorphous insulators on GaN and silicon carbide", "design": {"channel": "GaN", "host": "Nb", "guest": "Mg", "share": 0.1, "nitrogen": 0.3}, "what": "one periodic stack of amorphous Nb₀.₉Mg₀.₁O₁.₄₃N₀.₆₁ and GaN(0001), with two interfaces", "formula": "Ga120Mg4Nb33H18N145O58", "method": "Quenched from the melt with the learned potential PET-MAD, and partly relaxed in r²SCAN with the channel's inner planes held. The barriers use this stack's line-up, HSE06 edges for the channel, and dielectric-dependent PBE0 edges for the vibrating glass. The channel is two mirrored halves, whose backs are capped with hydrogen and face each other across a gap.", "check_against_measurements": {"summary": "Barriers for holes were compared with 18 photoemission values from three groups, mostly of simple oxides on GaN. A change of insulator within one group's values was 0.63 eV off, against 1.03 eV for predicting no change, but among the metal oxides alone it was hardly better than predicting no change. Barriers for electrons failed the same check (1.6 eV off, no better than no change), and oxynitrides, the interface's own dipole and the other properties are unchecked.", "properties": {"barrier for holes": {"bar": "missed, with an error in a change of 0.63 eV, where 0.5 was allowed and predicting no change gives 1.03", "least_change_taken_as_resolved": "0.65 eV"}}, "failed": {"barrier for electrons": "an error in a change of 1.63 eV, against a bar of 0.50 and 1.60 for predicting no change"}}, "known_limit": "Against 12 measured cases on GaN and SiC, ten of this method's conduction edges were within about 0.8 eV, as often high as low. MgO's was about 3 eV too low, and that of an oxide of Al and Ti 1.5 eV too high. So a change in the barrier for electrons between insulators was no better than predicting none.", "caveats": ["By our own rule, a cell is partly crystallised if its cations' strongest Bragg peak is over half a perfect crystal's. Glassy ones have 0.15 to 0.4 of it, and some lie between.", "The hybrid's gaps of these glasses can miss those of real films by about 2 eV either way. Silica's is 9.9 eV against a measured 8.9 (Afanas'ev and Stesmans, 2000), and MgO's barriers on GaN are 2.3 eV for holes and 0.1 for electrons, against a measured 1.2 and 2.8 (Supardan and colleagues, 2019)."], "quench_ps": 13.8, "partly_crystallised": false, "strongest_bragg_peak_of_the_cations": 0.278, "barriers_ev": {"electrons": -0.062, "holes": 0.191}, "r2scan_gap_at_one_k_point_ev": 2.096, "largest_force_left_ev_angstrom": 0.043, "structure_from_learned_potential": {"lattice_angstrom": [[9.567, 5.524, 0.0], [-9.567, 5.524, 0.0], [0.0, 0.0, 47.178]], "sites_fractional": [["Ga", 0.9952, 0.5013, 0.5969], ["Ga", 0.1652, 0.8353, 0.5928], ["Ga", 0.0002, 0.9999, 0.5936], ["Ga", 0.1687, 0.3389, 0.5948], ["Ga", 0.3338, 0.6722, 0.5948], ["Ga", 0.3326, 0.1694, 0.5937], ["Ga", 0.4979, 0.5031, 0.5951], ["Ga", 0.6695, 0.8364, 0.5941], ["Ga", 0.4967, 0.0015, 0.5939], ["Ga", 0.6672, 0.3309, 0.5939], ["Ga", 0.8269, 0.6612, 0.5947], ["Ga", 0.83, 0.1643, 0.5959], ["N", 0.1627, 0.6648, 0.5817], ["N", 0.3313, 0.0027, 0.5799], ["N", 0.166, 0.1711, 0.5807], ["N", 0.3334, 0.5049, 0.5804], ["N", 0.5013, 0.836, 0.5811], ["N", 0.5019, 0.3368, 0.582], ["N", 0.6652, 0.6665, 0.5805], ["N", 0.8354, 0.0039, 0.5804], ["N", 0.6661, 0.1649, 0.5806], ["N", 0.8318, 0.499, 0.5808], ["N", 0.9944, 0.8287, 0.5814], ["N", 0.9968, 0.3345, 0.5834], ["Ga", 0.1659, 0.6655, 0.54], ["Ga", 0.3335, 0.0007, 0.5391], ["Ga", 0.1666, 0.1677, 0.5396], ["Ga", 0.3337, 0.5008, 0.5396], ["Ga", 0.5003, 0.8334, 0.5397], ["Ga", 0.5006, 0.3343, 0.54], ["Ga", 0.6665, 0.6664, 0.5396], ["Ga", 0.8335, 0.0009, 0.5395], ["Ga", 0.667, 0.1663, 0.5395], ["Ga", 0.8336, 0.5001, 0.5397], ["Ga", 0.9987, 0.8323, 0.5396], ["Ga", 0.9993, 0.3334, 0.5407], ["N", 0.0, 0.5, 0.5261], ["N", 0.1667, 0.8333, 0.5261], ["N", 0.0, 0.0, 0.5261], ["N", 0.1667, 0.3333, 0.5261], ["N", 0.3333, 0.6667, 0.5261], ["N", 0.3333, 0.1667, 0.5261], ["N", 0.5, 0.5, 0.5261], ["N", 0.6667, 0.8333, 0.5261], ["N", 0.5, 0.0, 0.5261], ["N", 0.6667, 0.3333, 0.5261], ["N", 0.8333, 0.6667, 0.5261], ["N", 0.8333, 0.1667, 0.5261], ["Ga", 0.0, 0.5, 0.4846], ["Ga", 0.1667, 0.8333, 0.4846], ["Ga", 0.0, 0.0, 0.4846], ["Ga", 0.1667, 0.3333, 0.4846], ["Ga", 0.3333, 0.6667, 0.4846], ["Ga", 0.3333, 0.1667, 0.4846], ["Ga", 0.5, 0.5, 0.4846], ["Ga", 0.6667, 0.8333, 0.4846], ["Ga", 0.5, 0.0, 0.4846], ["Ga", 0.6667, 0.3333, 0.4846], ["Ga", 0.8333, 0.6667, 0.4846], ["Ga", 0.8333, 0.1667, 0.4846], ["N", 0.1667, 0.6667, 0.4711], ["N", 0.3333, 1.0, 0.4711], ["N", 0.1667, 0.1667, 0.4711], ["N", 0.3333, 0.5, 0.4711], ["N", 0.5, 0.8333, 0.4711], ["N", 0.5, 0.3333, 0.4711], ["N", 0.6667, 0.6667, 0.4711], ["N", 0.8333, 1.0, 0.4711], ["N", 0.6667, 0.1667, 0.4711], ["N", 0.8333, 0.5, 0.4711], ["N", 0.0, 0.8333, 0.4711], ["N", 1.0, 0.3333, 0.4711], ["Ga", 0.1667, 0.6667, 0.4296], ["Ga", 0.3333, 1.0, 0.4296], ["Ga", 0.1667, 0.1667, 0.4296], ["Ga", 0.3333, 0.5, 0.4296], ["Ga", 0.5, 0.8333, 0.4296], ["Ga", 0.5, 0.3333, 0.4296], ["Ga", 0.6667, 0.6667, 0.4296], ["Ga", 0.8333, 1.0, 0.4296], ["Ga", 0.6667, 0.1667, 0.4296], ["Ga", 0.8333, 0.5, 0.4296], ["Ga", 0.0, 0.8333, 0.4296], ["Ga", 1.0, 0.3333, 0.4296], ["N", 0.0, 0.5, 0.416], ["N", 0.1667, 0.8333, 0.416], ["N", 0.0, 0.0, 0.416], ["N", 0.1667, 0.3333, 0.416], ["N", 0.3333, 0.6667, 0.416], ["N", 0.3333, 0.1667, 0.416], ["N", 0.5, 0.5, 0.416], ["N", 0.6667, 0.8333, 0.416], ["N", 0.5, 0.0, 0.416], ["N", 0.6667, 0.3333, 0.416], ["N", 0.8333, 0.6667, 0.416], ["N", 0.8333, 0.1667, 0.416], ["Ga", 0.0, 0.5, 0.3745], ["Ga", 0.1667, 0.8333, 0.3745], ["Ga", 0.0, 0.0, 0.3745], ["Ga", 0.1667, 0.3333, 0.3745], ["Ga", 0.3333, 0.6667, 0.3745], ["Ga", 0.3333, 0.1667, 0.3745], ["Ga", 0.5, 0.5, 0.3745], ["Ga", 0.6667, 0.8333, 0.3745], ["Ga", 0.5, 0.0, 0.3745], ["Ga", 0.6667, 0.3333, 0.3745], ["Ga", 0.8333, 0.6667, 0.3745], ["Ga", 0.8333, 0.1667, 0.3745], ["N", 0.1667, 0.6667, 0.361], ["N", 0.3333, 1.0, 0.361], ["N", 0.1667, 0.1667, 0.361], ["N", 0.3333, 0.5, 0.361], ["N", 0.5, 0.8333, 0.361], ["N", 0.5, 0.3333, 0.361], ["N", 0.6667, 0.6667, 0.361], ["N", 0.8333, 1.0, 0.361], ["N", 0.6667, 0.1667, 0.361], ["N", 0.8333, 0.5, 0.361], ["N", 0.0, 0.8333, 0.361], ["N", 1.0, 0.3333, 0.361], ["H", 0.3333, 1.0, 0.3393], ["H", 0.1667, 0.1667, 0.3393], ["H", 0.3333, 0.5, 0.3393], ["H", 0.5, 0.8333, 0.3393], ["H", 0.6667, 0.6667, 0.3393], ["H", 0.6667, 0.1667, 0.3393], ["H", 0.8333, 0.5, 0.3393], ["H", 0.0, 0.8333, 0.3393], ["H", 1.0, 0.3333, 0.3393], ["Ga", 0.9974, 0.502, 0.0006], ["Ga", 0.1675, 0.834, 0.0001], ["Ga", 0.9943, 0.9992, 0.9981], ["Ga", 0.1618, 0.3293, 0.9982], ["Ga", 0.3335, 0.6673, 0.0007], ["Ga", 0.3304, 0.1644, 0.9991], ["Ga", 0.4993, 0.4968, 0.0028], ["Ga", 0.6654, 0.8313, 0.0015], ["Ga", 0.4997, 0.0019, 0.0017], ["Ga", 0.6681, 0.3372, 0.0007], ["Ga", 0.8329, 0.6666, 0.0011], ["Ga", 0.83, 0.1698, 0.9999], ["N", 0.1661, 0.6658, 0.0139], ["N", 0.3316, 0.0007, 0.014], ["N", 0.1628, 0.1643, 0.0123], ["N", 0.329, 0.4966, 0.0123], ["N", 0.5003, 0.8337, 0.0142], ["N", 0.4969, 0.3272, 0.0142], ["N", 0.6659, 0.6647, 0.0148], ["N", 0.831, 0.0025, 0.0133], ["N", 0.6655, 0.1691, 0.0138], ["N", 0.8329, 0.5023, 0.0149], ["N", 0.0003, 0.8366, 0.0129], ["N", 0.0, 0.3355, 0.0131], ["Ga", 0.1664, 0.6666, 0.0551], ["Ga", 0.3329, 0.0004, 0.0551], ["Ga", 0.1661, 0.1662, 0.0542], ["Ga", 0.3319, 0.4991, 0.0547], ["Ga", 0.5003, 0.8334, 0.0554], ["Ga", 0.4995, 0.3314, 0.0553], ["Ga", 0.6672, 0.6666, 0.0557], ["Ga", 0.8338, 0.0007, 0.0548], ["Ga", 0.667, 0.1672, 0.0552], ["Ga", 0.8334, 0.5004, 0.0556], ["Ga", 0.0004, 0.8345, 0.0546], ["Ga", 0.0005, 0.3338, 0.0547], ["N", 0.0, 0.5, 0.0686], ["N", 0.1667, 0.8333, 0.0686], ["N", 0.0, 0.0, 0.0686], ["N", 0.1667, 0.3333, 0.0686], ["N", 0.3333, 0.6667, 0.0686], ["N", 0.3333, 0.1667, 0.0686], ["N", 0.5, 0.5, 0.0686], ["N", 0.6667, 0.8333, 0.0686], ["N", 0.5, 0.0, 0.0686], ["N", 0.6667, 0.3333, 0.0686], ["N", 0.8333, 0.6667, 0.0686], ["N", 0.8333, 0.1667, 0.0686], ["Ga", 0.0, 0.5, 0.1101], ["Ga", 0.1667, 0.8333, 0.1101], ["Ga", 0.0, 0.0, 0.1101], ["Ga", 0.1667, 0.3333, 0.1101], ["Ga", 0.3333, 0.6667, 0.1101], ["Ga", 0.3333, 0.1667, 0.1101], ["Ga", 0.5, 0.5, 0.1101], ["Ga", 0.6667, 0.8333, 0.1101], ["Ga", 0.5, 0.0, 0.1101], ["Ga", 0.6667, 0.3333, 0.1101], ["Ga", 0.8333, 0.6667, 0.1101], ["Ga", 0.8333, 0.1667, 0.1101], ["N", 0.1667, 0.6667, 0.1237], ["N", 0.3333, 1.0, 0.1237], ["N", 0.1667, 0.1667, 0.1237], ["N", 0.3333, 0.5, 0.1237], ["N", 0.5, 0.8333, 0.1237], ["N", 0.5, 0.3333, 0.1237], ["N", 0.6667, 0.6667, 0.1237], ["N", 0.8333, 1.0, 0.1237], ["N", 0.6667, 0.1667, 0.1237], ["N", 0.8333, 0.5, 0.1237], ["N", 0.0, 0.8333, 0.1237], ["N", 1.0, 0.3333, 0.1237], ["Ga", 0.1667, 0.6667, 0.1652], ["Ga", 0.3333, 1.0, 0.1652], ["Ga", 0.1667, 0.1667, 0.1652], ["Ga", 0.3333, 0.5, 0.1652], ["Ga", 0.5, 0.8333, 0.1652], ["Ga", 0.5, 0.3333, 0.1652], ["Ga", 0.6667, 0.6667, 0.1652], ["Ga", 0.8333, 1.0, 0.1652], ["Ga", 0.6667, 0.1667, 0.1652], ["Ga", 0.8333, 0.5, 0.1652], ["Ga", 0.0, 0.8333, 0.1652], ["Ga", 1.0, 0.3333, 0.1652], ["N", 0.0, 0.5, 0.1787], ["N", 0.1667, 0.8333, 0.1787], ["N", 0.0, 0.0, 0.1787], ["N", 0.1667, 0.3333, 0.1787], ["N", 0.3333, 0.6667, 0.1787], ["N", 0.3333, 0.1667, 0.1787], ["N", 0.5, 0.5, 0.1787], ["N", 0.6667, 0.8333, 0.1787], ["N", 0.5, 0.0, 0.1787], ["N", 0.6667, 0.3333, 0.1787], ["N", 0.8333, 0.6667, 0.1787], ["N", 0.8333, 0.1667, 0.1787], ["Ga", 0.0, 0.5, 0.2202], ["Ga", 0.1667, 0.8333, 0.2202], ["Ga", 0.0, 0.0, 0.2202], ["Ga", 0.1667, 0.3333, 0.2202], ["Ga", 0.3333, 0.6667, 0.2202], ["Ga", 0.3333, 0.1667, 0.2202], ["Ga", 0.5, 0.5, 0.2202], ["Ga", 0.6667, 0.8333, 0.2202], ["Ga", 0.5, 0.0, 0.2202], ["Ga", 0.6667, 0.3333, 0.2202], ["Ga", 0.8333, 0.6667, 0.2202], ["Ga", 0.8333, 0.1667, 0.2202], ["N", 0.1667, 0.6667, 0.2338], ["N", 0.3333, 1.0, 0.2338], ["N", 0.1667, 0.1667, 0.2338], ["N", 0.3333, 0.5, 0.2338], ["N", 0.5, 0.8333, 0.2338], ["N", 0.5, 0.3333, 0.2338], ["N", 0.6667, 0.6667, 0.2338], ["N", 0.8333, 1.0, 0.2338], ["N", 0.6667, 0.1667, 0.2338], ["N", 0.8333, 0.5, 0.2338], ["N", 0.0, 0.8333, 0.2338], ["N", 1.0, 0.3333, 0.2338], ["H", 0.3333, 1.0, 0.2554], ["H", 0.1667, 0.1667, 0.2554], ["H", 0.3333, 0.5, 0.2554], ["H", 0.5, 0.8333, 0.2554], ["H", 0.6667, 0.6667, 0.2554], ["H", 0.6667, 0.1667, 0.2554], ["H", 0.8333, 0.5, 0.2554], ["H", 0.0, 0.8333, 0.2554], ["H", 1.0, 0.3333, 0.2554], ["N", 0.0514, 0.1338, 0.6804], ["Nb", 0.6662, 0.6861, 0.6547], ["N", 0.4808, 0.8844, 0.9047], ["O", 0.3115, 0.1567, 0.9595], ["O", 0.2854, 0.6808, 0.7868], ["O", 0.7219, 0.022, 0.6831], ["O", 0.6874, 0.3378, 0.9118], ["O", 0.6909, 0.3097, 0.6329], ["N", 0.3309, 0.6958, 0.6359], ["O", 0.8292, 0.8438, 0.6801], ["O", 0.7193, 0.6276, 0.7504], ["N", 0.201, 0.7666, 0.909], ["N", 0.5881, 0.9217, 0.7836], ["Nb", 0.9631, 0.1634, 0.9395], ["O", 0.9787, 0.1656, 0.8492], ["Nb", 0.7925, 0.7928, 0.9358], ["O", 0.4734, 0.0174, 0.8512], ["O", 0.4772, 0.9509, 0.684], ["Nb", 0.486, 0.2575, 0.7055], ["O", 0.0245, 0.3091, 0.7207], ["N", 0.6513, 0.6186, 0.9174], ["Nb", 0.8507, 0.3669, 0.9328], ["O", 0.2258, 0.4531, 0.6887], ["O", 0.4865, 0.9951, 0.9626], ["Nb", 0.3404, 0.5426, 0.6535], ["Nb", 0.376, 0.851, 0.7695], ["Nb", 0.6326, 0.1122, 0.6594], ["O", 0.4191, 0.9988, 0.7981], ["O", 0.7826, 0.6068, 0.6343], ["N", 0.1822, 0.8201, 0.9605], ["O", 0.9864, 0.8032, 0.7243], ["Nb", 0.6012, 0.4425, 0.935], ["Nb", 0.0716, 0.0619, 0.8574], ["O", 0.9198, 0.4777, 0.6915], ["Mg", 0.9539, 0.1634, 0.8046], ["O", 0.716, 0.1248, 0.8803], ["O", 0.3312, 0.2632, 0.688], ["Nb", 0.7972, 0.7221, 0.7173], ["O", 0.5382, 0.4004, 0.7968], ["Nb", 0.1827, 0.0878, 0.6591], ["N", 0.8425, 0.2013, 0.9597], ["Nb", 0.3119, 0.9024, 0.8779], ["O", 0.3979, 0.0958, 0.7258], ["Nb", 0.0291, 0.7001, 0.9353], ["O", 0.8741, 0.9958, 0.782], ["O", 0.2282, 0.8709, 0.7535], ["Nb", 0.8636, 0.2701, 0.8565], ["Nb", 0.1542, 0.5799, 0.8869], ["N", 0.9752, 0.53, 0.9097], ["Nb", 0.1, 0.5188, 0.7042], ["O", 0.6964, 0.7348, 0.8039], ["Nb", 0.727, 0.7538, 0.843], ["O", 0.6511, 0.9101, 0.8432], ["O", 0.5875, 0.7251, 0.8756], ["Nb", 0.7064, 0.8495, 0.7714], ["O", 0.5106, 0.6576, 0.7608], ["O", 0.1872, 0.8537, 0.6317], ["O", 0.9561, 0.9967, 0.9583], ["O", 0.9777, 0.515, 0.9615], ["Mg", 0.5717, 0.2157, 0.8783], ["O", 0.9556, 0.5051, 0.6361], ["O", 0.3795, 0.4491, 0.8574], ["O", 0.3234, 0.1797, 0.6325], ["Nb", 0.1834, 0.9589, 0.723], ["Nb", 0.3589, 0.8422, 0.942], ["N", 0.7155, 0.8419, 0.6327], ["Nb", 0.2964, 0.1634, 0.9203], ["O", 0.513, 0.4684, 0.9652], ["O", 0.1263, 0.2873, 0.9586], ["N", 0.6371, 0.267, 0.6827], ["N", 0.2051, 0.1626, 0.8251], ["O", 0.8527, 0.6822, 0.9613], ["Nb", 0.1637, 0.2717, 0.714], ["N", 0.4952, 0.5385, 0.6351], ["O", 0.3548, 0.6965, 0.9615], ["Nb", 0.5766, 0.8515, 0.7044], ["O", 0.9405, 0.2754, 0.9096], ["Nb", 0.6017, 0.0178, 0.8188], ["O", 0.1276, 0.1171, 0.8978], ["N", 0.484, 0.0048, 0.6339], ["N", 0.434, 0.3587, 0.9106], ["O", 0.7347, 0.5785, 0.687], ["Nb", 0.4511, 0.5389, 0.8926], ["Mg", 0.6634, 0.4147, 0.8289], ["O", 0.8093, 0.1371, 0.6366], ["O", 0.1449, 0.5682, 0.7409], ["N", 0.2944, 0.3955, 0.7443], ["Nb", 0.8026, 0.4658, 0.6591], ["O", 0.7032, 0.5823, 0.849], ["Nb", 0.4886, 0.485, 0.7642], ["O", 0.201, 0.3903, 0.6329], ["O", 0.9638, 0.8096, 0.9172], ["O", 0.4488, 0.836, 0.7337], ["N", 0.5196, 0.6892, 0.6823], ["O", 0.6984, 0.3691, 0.9619], ["Nb", 0.3685, 0.3431, 0.8249], ["O", 0.2092, 0.6916, 0.686], ["O", 0.6793, 0.8022, 0.9634], ["N", 0.9139, 0.887, 0.8513], ["Nb", 0.6431, 0.9281, 0.8874], ["O", 0.7581, 0.3557, 0.8554], ["N", 0.7769, 0.1823, 0.8191], ["Nb", 0.3141, 0.8461, 0.6564], ["O", 0.0421, 0.4384, 0.8591], ["O", 0.2008, 0.9586, 0.858], ["Mg", 0.3422, 0.0699, 0.8273], ["O", 0.0574, 0.3454, 0.7873], ["O", 0.7906, 0.9513, 0.9132], ["Nb", 0.216, 0.4793, 0.7723], ["O", 0.145, 0.0994, 0.7326], ["N", 0.7231, 0.8521, 0.7288], ["O", 0.2565, 0.7208, 0.8592], ["N", 0.2973, 0.5494, 0.9039], ["N", 0.0177, 0.0069, 0.6334], ["O", 0.4802, 0.2639, 0.8435], ["N", 0.3462, 0.4606, 0.7969], ["Nb", 0.8824, 0.016, 0.6586], ["N", 0.2123, 0.958, 0.6827], ["O", 0.5346, 0.3872, 0.7336], ["N", 0.3796, 0.0697, 0.905]]}, "structure_after_r2scan": {"lattice_angstrom": [[9.567, 5.524, 0.0], [-9.567, 5.524, 0.0], [0.0, 0.0, 47.178]], "sites_fractional": [["Ga", 0.9975, 0.5016, 0.5965], ["Ga", 0.1675, 0.8356, 0.5936], ["Ga", 0.0025, 0.0001, 0.5939], ["Ga", 0.171, 0.3397, 0.595], ["Ga", 0.3357, 0.6729, 0.5948], ["Ga", 0.3341, 0.1696, 0.5939], ["Ga", 0.5, 0.5039, 0.5954], ["Ga", 0.672, 0.8362, 0.5943], ["Ga", 0.4986, 0.0017, 0.5942], ["Ga", 0.6696, 0.3308, 0.5941], ["Ga", 0.8288, 0.6605, 0.5947], ["Ga", 0.832, 0.1642, 0.596], ["N", 0.1645, 0.6659, 0.5817], ["N", 0.333, 0.003, 0.5801], ["N", 0.1681, 0.1716, 0.5808], ["N", 0.3357, 0.5056, 0.5805], ["N", 0.504, 0.8367, 0.5811], ["N", 0.5038, 0.3369, 0.5822], ["N", 0.6673, 0.6664, 0.5805], ["N", 0.8379, 0.0042, 0.5806], ["N", 0.6681, 0.1648, 0.5807], ["N", 0.8333, 0.4984, 0.5806], ["N", 0.9968, 0.8287, 0.5815], ["N", 0.9988, 0.3345, 0.5833], ["Ga", 0.1661, 0.6659, 0.5401], ["Ga", 0.3336, 0.0006, 0.5393], ["Ga", 0.1668, 0.1677, 0.5397], ["Ga", 0.334, 0.501, 0.5397], ["Ga", 0.5007, 0.8336, 0.5399], ["Ga", 0.5008, 0.3344, 0.5402], ["Ga", 0.6666, 0.6664, 0.5397], ["Ga", 0.8338, 0.0009, 0.5397], ["Ga", 0.6671, 0.1661, 0.5397], ["Ga", 0.8337, 0.5001, 0.5396], ["Ga", 0.999, 0.8322, 0.5398], ["Ga", 0.9996, 0.3334, 0.5408], ["N", 0.0, 0.5, 0.5261], ["N", 0.1667, 0.8333, 0.5261], ["N", 0.0, 0.0, 0.5261], ["N", 0.1667, 0.3333, 0.5261], ["N", 0.3333, 0.6667, 0.5261], ["N", 0.3333, 0.1667, 0.5261], ["N", 0.5, 0.5, 0.5261], ["N", 0.6667, 0.8333, 0.5261], ["N", 0.5, 0.0, 0.5261], ["N", 0.6667, 0.3333, 0.5261], ["N", 0.8333, 0.6667, 0.5261], ["N", 0.8333, 0.1667, 0.5261], ["Ga", 0.0, 0.5, 0.4846], ["Ga", 0.1667, 0.8333, 0.4846], ["Ga", 0.0, 0.0, 0.4846], ["Ga", 0.1667, 0.3333, 0.4846], ["Ga", 0.3333, 0.6667, 0.4846], ["Ga", 0.3333, 0.1667, 0.4846], ["Ga", 0.5, 0.5, 0.4846], ["Ga", 0.6667, 0.8333, 0.4846], ["Ga", 0.5, 0.0, 0.4846], ["Ga", 0.6667, 0.3333, 0.4846], ["Ga", 0.8333, 0.6667, 0.4846], ["Ga", 0.8333, 0.1667, 0.4846], ["N", 0.1667, 0.6667, 0.4711], ["N", 0.3333, 1.0, 0.4711], ["N", 0.1667, 0.1667, 0.4711], ["N", 0.3333, 0.5, 0.4711], ["N", 0.5, 0.8333, 0.4711], ["N", 0.5, 0.3333, 0.4711], ["N", 0.6667, 0.6667, 0.4711], ["N", 0.8333, 1.0, 0.4711], ["N", 0.6667, 0.1667, 0.4711], ["N", 0.8333, 0.5, 0.4711], ["N", 0.0, 0.8333, 0.4711], ["N", 1.0, 0.3333, 0.4711], ["Ga", 0.1667, 0.6667, 0.4296], ["Ga", 0.3333, 1.0, 0.4296], ["Ga", 0.1667, 0.1667, 0.4296], ["Ga", 0.3333, 0.5, 0.4296], ["Ga", 0.5, 0.8333, 0.4296], ["Ga", 0.5, 0.3333, 0.4296], ["Ga", 0.6667, 0.6667, 0.4296], ["Ga", 0.8333, 1.0, 0.4296], ["Ga", 0.6667, 0.1667, 0.4296], ["Ga", 0.8333, 0.5, 0.4296], ["Ga", 0.0, 0.8333, 0.4296], ["Ga", 1.0, 0.3333, 0.4296], ["N", 0.0, 0.5, 0.416], ["N", 0.1667, 0.8333, 0.416], ["N", 0.0, 0.0, 0.416], ["N", 0.1667, 0.3333, 0.416], ["N", 0.3333, 0.6667, 0.416], ["N", 0.3333, 0.1667, 0.416], ["N", 0.5, 0.5, 0.416], ["N", 0.6667, 0.8333, 0.416], ["N", 0.5, 0.0, 0.416], ["N", 0.6667, 0.3333, 0.416], ["N", 0.8333, 0.6667, 0.416], ["N", 0.8333, 0.1667, 0.416], ["Ga", 0.0, 0.5, 0.3745], ["Ga", 0.1667, 0.8333, 0.3745], ["Ga", 0.0, 0.0, 0.3745], ["Ga", 0.1667, 0.3333, 0.3745], ["Ga", 0.3333, 0.6667, 0.3745], ["Ga", 0.3333, 0.1667, 0.3745], ["Ga", 0.5, 0.5, 0.3745], ["Ga", 0.6667, 0.8333, 0.3745], ["Ga", 0.5, 0.0, 0.3745], ["Ga", 0.6667, 0.3333, 0.3745], ["Ga", 0.8333, 0.6667, 0.3745], ["Ga", 0.8333, 0.1667, 0.3745], ["N", 0.1667, 0.6667, 0.361], ["N", 0.3333, 1.0, 0.361], ["N", 0.1667, 0.1667, 0.361], ["N", 0.3333, 0.5, 0.361], ["N", 0.5, 0.8333, 0.361], ["N", 0.5, 0.3333, 0.361], ["N", 0.6667, 0.6667, 0.361], ["N", 0.8333, 1.0, 0.361], ["N", 0.6667, 0.1667, 0.361], ["N", 0.8333, 0.5, 0.361], ["N", 0.0, 0.8333, 0.361], ["N", 1.0, 0.3333, 0.361], ["H", 0.3333, 1.0, 0.3393], ["H", 0.1667, 0.1667, 0.3393], ["H", 0.3333, 0.5, 0.3393], ["H", 0.5, 0.8333, 0.3393], ["H", 0.6667, 0.6667, 0.3393], ["H", 0.6667, 0.1667, 0.3393], ["H", 0.8333, 0.5, 0.3393], ["H", 0.0, 0.8333, 0.3393], ["H", 1.0, 0.3333, 0.3393], ["Ga", 0.9978, 0.501, 0.0006], ["Ga", 0.1684, 0.833, 0.9997], ["Ga", 0.9954, 0.9983, 0.998], ["Ga", 0.1626, 0.3283, 0.9978], ["Ga", 0.3343, 0.6661, 0.0007], ["Ga", 0.3309, 0.1631, 0.9988], ["Ga", 0.5005, 0.4959, 0.0022], ["Ga", 0.6664, 0.8296, 0.001], ["Ga", 0.5001, 0.0004, 0.0015], ["Ga", 0.6685, 0.336, 0.0005], ["Ga", 0.8338, 0.6655, 0.0011], ["Ga", 0.8313, 0.1687, 0.9997], ["N", 0.1669, 0.6648, 0.0139], ["N", 0.3325, 0.9997, 0.0139], ["N", 0.1637, 0.1637, 0.0123], ["N", 0.3301, 0.4954, 0.0122], ["N", 0.5016, 0.8327, 0.0141], ["N", 0.4974, 0.3259, 0.0141], ["N", 0.6668, 0.6634, 0.0148], ["N", 0.8319, 0.0012, 0.0132], ["N", 0.6665, 0.168, 0.0136], ["N", 0.8333, 0.501, 0.0149], ["N", 0.0012, 0.836, 0.0129], ["N", 0.0011, 0.3347, 0.013], ["Ga", 0.1665, 0.6665, 0.055], ["Ga", 0.3329, 0.0003, 0.0549], ["Ga", 0.1662, 0.1661, 0.0541], ["Ga", 0.332, 0.4988, 0.0546], ["Ga", 0.5005, 0.8334, 0.0553], ["Ga", 0.4995, 0.3312, 0.0551], ["Ga", 0.6672, 0.6664, 0.0556], ["Ga", 0.8337, 0.0006, 0.0546], ["Ga", 0.667, 0.1671, 0.055], ["Ga", 0.8333, 0.5003, 0.0556], ["Ga", 0.0006, 0.8345, 0.0546], ["Ga", 0.0006, 0.3337, 0.0546], ["N", 0.0, 0.5, 0.0686], ["N", 0.1667, 0.8333, 0.0686], ["N", 0.0, 0.0, 0.0686], ["N", 0.1667, 0.3333, 0.0686], ["N", 0.3333, 0.6667, 0.0686], ["N", 0.3333, 0.1667, 0.0686], ["N", 0.5, 0.5, 0.0686], ["N", 0.6667, 0.8333, 0.0686], ["N", 0.5, 0.0, 0.0686], ["N", 0.6667, 0.3333, 0.0686], ["N", 0.8333, 0.6667, 0.0686], ["N", 0.8333, 0.1667, 0.0686], ["Ga", 0.0, 0.5, 0.1101], ["Ga", 0.1667, 0.8333, 0.1101], ["Ga", 0.0, 0.0, 0.1101], ["Ga", 0.1667, 0.3333, 0.1101], ["Ga", 0.3333, 0.6667, 0.1101], ["Ga", 0.3333, 0.1667, 0.1101], ["Ga", 0.5, 0.5, 0.1101], ["Ga", 0.6667, 0.8333, 0.1101], ["Ga", 0.5, 0.0, 0.1101], ["Ga", 0.6667, 0.3333, 0.1101], ["Ga", 0.8333, 0.6667, 0.1101], ["Ga", 0.8333, 0.1667, 0.1101], ["N", 0.1667, 0.6667, 0.1237], ["N", 0.3333, 1.0, 0.1237], ["N", 0.1667, 0.1667, 0.1237], ["N", 0.3333, 0.5, 0.1237], ["N", 0.5, 0.8333, 0.1237], ["N", 0.5, 0.3333, 0.1237], ["N", 0.6667, 0.6667, 0.1237], ["N", 0.8333, 1.0, 0.1237], ["N", 0.6667, 0.1667, 0.1237], ["N", 0.8333, 0.5, 0.1237], ["N", 0.0, 0.8333, 0.1237], ["N", 1.0, 0.3333, 0.1237], ["Ga", 0.1667, 0.6667, 0.1652], ["Ga", 0.3333, 1.0, 0.1652], ["Ga", 0.1667, 0.1667, 0.1652], ["Ga", 0.3333, 0.5, 0.1652], ["Ga", 0.5, 0.8333, 0.1652], ["Ga", 0.5, 0.3333, 0.1652], ["Ga", 0.6667, 0.6667, 0.1652], ["Ga", 0.8333, 1.0, 0.1652], ["Ga", 0.6667, 0.1667, 0.1652], ["Ga", 0.8333, 0.5, 0.1652], ["Ga", 0.0, 0.8333, 0.1652], ["Ga", 1.0, 0.3333, 0.1652], ["N", 0.0, 0.5, 0.1787], ["N", 0.1667, 0.8333, 0.1787], ["N", 0.0, 0.0, 0.1787], ["N", 0.1667, 0.3333, 0.1787], ["N", 0.3333, 0.6667, 0.1787], ["N", 0.3333, 0.1667, 0.1787], ["N", 0.5, 0.5, 0.1787], ["N", 0.6667, 0.8333, 0.1787], ["N", 0.5, 0.0, 0.1787], ["N", 0.6667, 0.3333, 0.1787], ["N", 0.8333, 0.6667, 0.1787], ["N", 0.8333, 0.1667, 0.1787], ["Ga", 0.0, 0.5, 0.2202], ["Ga", 0.1667, 0.8333, 0.2202], ["Ga", 0.0, 0.0, 0.2202], ["Ga", 0.1667, 0.3333, 0.2202], ["Ga", 0.3333, 0.6667, 0.2202], ["Ga", 0.3333, 0.1667, 0.2202], ["Ga", 0.5, 0.5, 0.2202], ["Ga", 0.6667, 0.8333, 0.2202], ["Ga", 0.5, 0.0, 0.2202], ["Ga", 0.6667, 0.3333, 0.2202], ["Ga", 0.8333, 0.6667, 0.2202], ["Ga", 0.8333, 0.1667, 0.2202], ["N", 0.1667, 0.6667, 0.2338], ["N", 0.3333, 1.0, 0.2338], ["N", 0.1667, 0.1667, 0.2338], ["N", 0.3333, 0.5, 0.2338], ["N", 0.5, 0.8333, 0.2338], ["N", 0.5, 0.3333, 0.2338], ["N", 0.6667, 0.6667, 0.2338], ["N", 0.8333, 1.0, 0.2338], ["N", 0.6667, 0.1667, 0.2338], ["N", 0.8333, 0.5, 0.2338], ["N", 0.0, 0.8333, 0.2338], ["N", 1.0, 0.3333, 0.2338], ["H", 0.3333, 1.0, 0.2554], ["H", 0.1667, 0.1667, 0.2554], ["H", 0.3333, 0.5, 0.2554], ["H", 0.5, 0.8333, 0.2554], ["H", 0.6667, 0.6667, 0.2554], ["H", 0.6667, 0.1667, 0.2554], ["H", 0.8333, 0.5, 0.2554], ["H", 0.0, 0.8333, 0.2554], ["H", 1.0, 0.3333, 0.2554], ["N", 0.0558, 0.1303, 0.68], ["Nb", 0.6686, 0.682, 0.6547], ["N", 0.4771, 0.871, 0.9051], ["O", 0.3133, 0.1509, 0.9595], ["O", 0.2899, 0.6722, 0.7876], ["O", 0.7271, 0.0211, 0.6833], ["O", 0.6868, 0.3277, 0.9116], ["O", 0.6963, 0.3099, 0.6328], ["N", 0.3334, 0.6942, 0.6354], ["O", 0.8294, 0.8407, 0.6804], ["O", 0.7253, 0.6324, 0.7517], ["N", 0.1998, 0.757, 0.9092], ["N", 0.5927, 0.9125, 0.7838], ["Nb", 0.966, 0.1588, 0.9391], ["O", 0.9805, 0.1543, 0.8482], ["Nb", 0.7936, 0.7845, 0.9356], ["O", 0.4734, 0.0013, 0.8515], ["O", 0.483, 0.9503, 0.6844], ["Nb", 0.4885, 0.2535, 0.7062], ["O", 0.0321, 0.3066, 0.7199], ["N", 0.6556, 0.6106, 0.9172], ["Nb", 0.8497, 0.3592, 0.9326], ["O", 0.2323, 0.4496, 0.6887], ["O", 0.4865, 0.9902, 0.9625], ["Nb", 0.3418, 0.5425, 0.6537], ["Nb", 0.3803, 0.8417, 0.7697], ["Nb", 0.6386, 0.1104, 0.6597], ["O", 0.4229, 0.9886, 0.7981], ["O", 0.7861, 0.6063, 0.6339], ["N", 0.1825, 0.8162, 0.9602], ["O", 0.9907, 0.8025, 0.724], ["Nb", 0.5999, 0.4344, 0.9347], ["Nb", 0.0743, 0.0506, 0.8568], ["O", 0.9263, 0.4756, 0.6911], ["Mg", 0.9513, 0.1566, 0.8041], ["O", 0.7117, 0.113, 0.8806], ["O", 0.3351, 0.26, 0.6884], ["Nb", 0.8015, 0.7207, 0.7174], ["O", 0.5472, 0.3953, 0.7967], ["Nb", 0.1852, 0.0818, 0.6591], ["N", 0.8437, 0.1948, 0.9594], ["Nb", 0.3096, 0.8886, 0.8783], ["O", 0.4047, 0.0955, 0.7277], ["Nb", 0.0296, 0.6929, 0.9354], ["O", 0.8775, 0.9856, 0.7822], ["O", 0.2335, 0.8624, 0.7534], ["Nb", 0.8689, 0.2585, 0.8579], ["Nb", 0.1563, 0.5694, 0.887], ["N", 0.9755, 0.5204, 0.9097], ["Nb", 0.1056, 0.5138, 0.7043], ["O", 0.6966, 0.7226, 0.8044], ["Nb", 0.7269, 0.7429, 0.8433], ["O", 0.6553, 0.8986, 0.8436], ["O", 0.5845, 0.7133, 0.8759], ["Nb", 0.7115, 0.8392, 0.7715], ["O", 0.5091, 0.649, 0.7609], ["O", 0.1928, 0.8565, 0.6324], ["O", 0.9598, 0.9949, 0.9582], ["O", 0.9763, 0.5097, 0.9615], ["Mg", 0.5749, 0.2014, 0.878], ["O", 0.9609, 0.5067, 0.6356], ["O", 0.3772, 0.4328, 0.8576], ["O", 0.3244, 0.1786, 0.6327], ["Nb", 0.1906, 0.955, 0.7237], ["Nb", 0.3604, 0.836, 0.942], ["N", 0.7193, 0.8385, 0.6327], ["Nb", 0.2955, 0.1537, 0.9201], ["O", 0.516, 0.4673, 0.9649], ["O", 0.128, 0.2856, 0.9584], ["N", 0.6384, 0.262, 0.6826], ["N", 0.2138, 0.1524, 0.8257], ["O", 0.8569, 0.6793, 0.9617], ["Nb", 0.1722, 0.2679, 0.7144], ["N", 0.4974, 0.5357, 0.6355], ["O", 0.3543, 0.69, 0.9616], ["Nb", 0.5808, 0.8489, 0.7046], ["O", 0.9377, 0.2639, 0.9085], ["Nb", 0.6041, 0.0071, 0.8189], ["O", 0.128, 0.1084, 0.8973], ["N", 0.4875, 0.0023, 0.6342], ["N", 0.4333, 0.3481, 0.9107], ["O", 0.7417, 0.578, 0.6866], ["Nb", 0.4504, 0.5268, 0.8919], ["Mg", 0.6724, 0.4069, 0.8291], ["O", 0.8122, 0.1342, 0.6365], ["O", 0.1537, 0.5629, 0.7408], ["N", 0.3018, 0.3919, 0.7437], ["Nb", 0.8092, 0.4654, 0.659], ["O", 0.6945, 0.5682, 0.85], ["Nb", 0.4985, 0.4815, 0.7644], ["O", 0.2043, 0.3898, 0.6329], ["O", 0.9641, 0.8023, 0.9172], ["O", 0.451, 0.8276, 0.7336], ["N", 0.5231, 0.6878, 0.6824], ["O", 0.6981, 0.3632, 0.9617], ["Nb", 0.3767, 0.3328, 0.825], ["O", 0.2188, 0.6858, 0.6857], ["O", 0.6815, 0.7975, 0.9633], ["N", 0.9167, 0.8755, 0.8506], ["Nb", 0.6397, 0.9163, 0.8872], ["O", 0.7706, 0.3505, 0.8557], ["N", 0.7777, 0.1714, 0.82], ["Nb", 0.3204, 0.8468, 0.6571], ["O", 0.0483, 0.4255, 0.8599], ["O", 0.2008, 0.9448, 0.8578], ["Mg", 0.3464, 0.0577, 0.8278], ["O", 0.063, 0.3386, 0.7863], ["O", 0.7877, 0.9371, 0.9124], ["Nb", 0.2244, 0.4743, 0.7727], ["O", 0.1512, 0.0949, 0.7331], ["N", 0.728, 0.85, 0.729], ["O", 0.2573, 0.7091, 0.8594], ["N", 0.2968, 0.5372, 0.9038], ["N", 0.0213, 0.0033, 0.6335], ["O", 0.4898, 0.2526, 0.843], ["N", 0.3506, 0.4464, 0.7968], ["Nb", 0.8864, 0.0138, 0.6592], ["N", 0.2228, 0.9562, 0.6835], ["O", 0.548, 0.3922, 0.7328], ["N", 0.3788, 0.0611, 0.9045]]}, "definitions": "The barrier for holes is the channel's valence edge less the insulator's, and that for electrons is the insulator's conduction edge less the channel's. By our own rule, the glass's valence edge passes over one filled level for every 20 anions, which in oxides usually puts it 0.2 to 0.7 eV under the highest, and with nitrogen can put it further. Its conduction edge passes over up to as many empty levels that are spread over fewer than ten atoms.", "run_times": ["r²SCAN and HSE06 on the channel's crystal (4 atoms): 11 s on 16 vCPUs (Intel Xeon).", "melt, quench and vibrations of the glass with PET-MAD, 6 runs (104 atoms): 1,866 to 2,511 s each on 4 vCPUs (AMD EPYC).", "r²SCAN relaxation of the glass in the DFT code, 6 runs (104 atoms): 157 to 691 s each on 16 vCPUs (AMD EPYC, Intel Xeon).", "levels of the glass in the DFT code, once with HSE06 and twice with dielectric-dependent PBE0, 6 runs (104 atoms): 271 to 419 s each on 16 vCPUs (AMD EPYC, Intel Xeon).", "melt and quench of the insulator on the channel with PET-MAD, 10 runs (288 atoms): 889 to 1,727 s each on 16 vCPUs (AMD EPYC, Intel Xeon).", "r²SCAN relaxation of the stack in the DFT code, 10 runs (378 atoms): 453 to 1,367 s each on 16 vCPUs (AMD EPYC, Intel Xeon)."]}